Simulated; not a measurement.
{"formula": "YZr3Ru4", "space_group": "R-3m", "property": "optical response and colour of a metal", "method": {"name": "r²SCAN", "program": "dft", "known_error": "In our tests on 21 metals, its reflectance near 633 nm missed the measured one by 4 percentage points in the median, but by 19 to 28 in copper, TiN and AuAl₂, and in an earlier test by 38 in VN."}, "notes": ["The spectrum is that of independent particles, without local fields or spin–orbit coupling. The free electrons' damping isn't calculated, but taken as 0.1 eV. The transitions between bands are smeared by 0.1 eV, and their lifetimes, which would smooth peaks and dips, are left out.", "A reflectance is a flat surface's at normal incidence, and the colour is that of its mirror reflection in daylight. They and ε are means over polarisations. The film is free-standing and has that mean ε, and the sunlight is AM1.5G. The sphere is far smaller than the wavelength, and a value for a range is a mean over photon energy. The dip is the lowest clear local minimum from 390 to 750 nm, and its place is only rough.", "The lowest plasmon is taken as the first energy at which ε₁ rises through zero with an ε₂ under 2, or under 5 if that zero is sharp. The strongest peak of energy loss can lie far higher. Over 8 eV ε₁ often grazes zero, so the plasmon can be many eV wide, and another zero could have counted. Its energy hasn't been tested against measurement."], "structure": {"cell": {"a": 4.653, "c": 22.867}, "sites": [["Y", "3a", 0, 0, 0], ["Zr", "3b", 0, 0, 0.5], ["Zr", "6c", 0, 0, 0.2491], ["Ru", "6c", 0, 0, 0.128], ["Ru", "6c", 0, 0, 0.3787]], "relaxed_in": "r²SCAN", "starting_structure": "a calculated one from the Alexandria database"}, "values": {"unscreened_plasma_energy_of_free_electrons_eV": 5.03, "polarisation_of_plasmon_and_onset": "none, as they are those of the mean ε", "lowest_plasmon_eV": 11.59, "interband_onset_eV": null, "reflectance_percent": {"450 nm": 47, "550 nm": 47, "633 nm": 53, "650 nm": 54}, "permittivity_at_633_nm": {"ε1": 1.3, "ε2": 20}, "dip_in_reflectance": {"wavelength_nm": 500, "reflectance_percent": 46}, "interband_ε2": {"0.5 eV": 15, "0.75 eV": 22, "1 eV": 21, "1.25 eV": 25, "1.5 eV": 31, "2 eV": 19, "3 eV": 18, "5 eV": 12}, "colour_CIELAB": {"L*": 75, "a*": 4, "b*": 2, "C*": 4}, "sunlight_absorbed_by_an_opaque_piece_percent": 45, "daylight_through_a_10_nm_film_percent": 26, "width_of_hyperbolic_range_eV": 0.0, "absorption_of_a_small_sphere_in_water_um2_per_um3": {"400 to 700 nm": 11, "700 to 1350 nm": 4.6}, "mean_interband_ε2_from_800_to_2500_nm": 23}, "ground_state": {"method": "r²SCAN", "program": "dft", "energy_above_hull_meV_per_atom": 15, "magnetic_order": "none"}, "notes_on_the_results": {"notes": ["The mean ε₁ first rises through zero at 0.91 eV, but with an ε₂ of 23 that is too damped to count as a plasmon. The lowest zero that is sharp, or has little loss, is the plasmon at 11.59 eV.", "Up to 8 eV, the mean ε₂ of the transitions between bands has local peaks of 31 at 1.5 eV and 24 at 3.7 eV. It is already over 1 at 0.3 eV, the lowest energy that is looked at, so no onset is given. A clear window, in which it stays under 1 just above the plasmon, is looked for only where the plasmon lies under 5 eV.", "The absorption of a small sphere of it in water has no strong, clear peak between 0.5 and 5 eV, but rises to 42 μm² per μm³ by 5 eV. The sphere's plasmon needs ε₁ near −3.5 and a small ε₂.", "From 3.76 eV to 3.82 eV, ε₁ is negative for one polarisation and positive for another. But to count as hyperbolic it has to be larger in size than ε₂ in both, and no such range is 0.05 eV wide. Within that stretch it comes nearest at 3.80 eV, where ε is 0.81 + 24i across c and −0.67 + 22i along c."]}, "run_times": {"this_property": ["r²SCAN single point with independent-particle optics (8 atoms, 500 k-points, 139 bands, k·p interpolation between the k-points): 85 s on 4 vCPUs (AMD EPYC)."]}}